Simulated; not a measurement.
{"film": "CoSi2", "face": "CoSi₂(111)", "precursor": "Co(tmeda)Cl2", "co_reactants": ["SiH2I2"], "abbreviations": {"tmeda": "tetramethylethylenediamine, C6H16N2"}, "about": "A calculated cycle of thermal atomic layer deposition (ALD), in growth on one face of the film itself, so it says nothing of nucleation on another material. Its values are calculated, and use a measurement only where they say so. The precursor and the process may never have been tried, and volatility wasn't calculated. * marks an adsorbed species, (g) a gas and (s) a solid. Formulas show which atoms are joined, and no multiple bonds.", "caveat": "In rev-vdW-DF2's tests of this slab with Cl, CO and an adatom, a finer k-mesh than the energies' moved an energy of adsorption by up to 0.02 eV (1.6%), a wider cell (where the site was the same) by 0.01 eV (1.2%), and more held layers by 0.09 eV (7.5%), where the percentages are of those energies' mean size.", "series": ["Thermal ALD on CoSi₂(111) with SiH2I2, in which the metal's precursor changes", "Thermal ALD on CoSi₂(111) from Co(tmeda)Cl2, in which the co-reactant changes", "Thermal ALD from Co(tmeda)Cl2 and SiH2I2, in which the film or its face changes"], "conditions": "Co(tmeda)Cl2 at 10 Pa for 2 s, then SiH2I2 at 100 Pa for 10 s, each followed by 5 s in vacuum.", "method": {"slab": "The slab was cut from the crystal at rev-vdW-DF2's lattice (a = 5.349 Å), and is 10.7 Å thick, with its lowest 50% of atoms held and Si outermost. In rev-vdW-DF2 it had the lowest surface energy of 18 endings of 9 low-index faces that aren't polar, each in its smallest cell, at chemical potentials midway between those of the film's equilibria with its two neighbouring solids.", "dft": "Plane-wave PAW DFT in our DFT code. Each adsorbed fragment and each step was calculated alone on a slab about 11 to 14 Å wide. Learned potentials proposed poses and paths, and rev-vdW-DF2 gave the structures and the adsorbates' harmonic vibrations. r²SCAN+rVV10, optB88-vdW and RPBE are single points on those. optB88-vdW is close kin to rev-vdW-DF2, so their agreement shows little. RPBE has no dispersion, and can leave a molecule unbound on those structures, which acts as a false barrier to its landing, so its kinetics means little for bulky precursors.", "network": "The steps were listed by rule: the loss of each ligand, the scissions of small fragments, chosen transfers of H and of ligands, and the ways to volatile products. A step outside that list may be faster. A metal complex or silane that any of our cycles doses is taken only in the pose in which it lands, even where a step makes it on the face. Some have a form that is lower by 0.2 to about 2 eV, so such a step can be far too slow. A larger ligand breaks down only by the one or two routes that a rough search with the learned potential PET-MAD found easiest, and takes H in one order. That choice matters: for one Ru precursor, adding other cycles' carbon fragments cut the growth 7 to 600 times, and the precursor's own deposition thousands of times.", "rates": "Harmonic transition-state theory, on the adsorbates' own modes less a saddle's lowest, with those under 50 cm⁻¹ raised to that, and ideal gases with their full entropy. There's no tunnelling, and equivalent paths count once. Diffusion and a molecule's landing in its adsorbed state are assumed to have no barrier. An atom joins or leaves a solid, with no barrier, as a bare adatom. On a flat face a lone one usually lies well above the solid, so the last ligand may leave more easily at a real step or island. A metal atom can also do so with one of the face's O, as at a kink, and in a further run with one halogen. Either can give etching, which may or may not be real. Where DFT's layers of a compound film's own elements, or of Al or Zn, gather into islands, atoms also pass straight between those and the solids, which can speed etching as well as growth, though a step's values are a lone adatom's. Other atoms first have to leave theirs.", "simulation": "Our own mean-field rate equations, with 15 sites a nm² and nothing fitted to measurements, ran from the clean face for up to 100 cycles. Residues can go on building up for thousands, so even a growth that isn't marked as still changing may later fall, or stop. By-products never return, one with a metal, Si or B but no C or H leaves no faster than its vapour pressure in that functional allows (where it isn't also a reactant, and the calculated solids and 100 Pa of O2 can make it up; RPBE's is often many powers of ten above the others', and can give false etching), and the face keeps its structure. In a cycle, residues stay on top and block the face, and a solid that their chemical potentials favour is only noted. The precursor was also run by itself, on the steps that all its cycles on this face share, and once more with its metal's carbides, nitrides, oxides and phosphides free to grow and one atomic layer of the film within reach. Any carbon of its own can also become graphite, with no barrier, in a third such run, and in no other. In those three its own O, and its N except on a nitride, are crowded as its other fragments are. No other solid has a surface of its own, so the model can miss the growth of an oxide that ends a real window. The cycles ended sooner only where they repeated exactly, or were very slow to integrate. Any others are marked as still changing if their deposit varied by over 5% plus 0.005 atoms a nm² in the last 30, unless they swing. A swing's mean can depend on the time steps. The metal and each calculated compound of the film's two elements can grow, with no barrier to nucleation or to mixing, though a bare metal atom reaches a compound only through its pure solid, and one atomic layer of the earlier film can react in each cycle, or in the whole of a reactant's run by itself. Many windows rest on that depth. Si or B that nothing takes up stays adsorbed, so its dose limits itself by assumption. Bare foreign adatoms that are under 1e-20 a site name no solid, unless the face also holds islands of them, or bare carbon chains.", "crowding": "A fragment's binding weakens as in DFT's layers of it, or of one with the same two or more atoms other than H, and steeply beyond the densest, which a small cell can make too sharp for a large ligand. Any other, and NH3, is raised by the layer's spreading pressure times its van der Waals footprint, and if it's volatile by at most its binding. Any attraction in DFT's layers is left out, unless single atoms gather into islands. A gas with a calculated vapour pressure counts as volatile above 1e-4 Pa, a sharp switch that can itself start or stop the growth. Only this cycle's own layers lend their curves, so another cycle on this face may crowd the same fragment differently. A molecule that may lie on top of the layer takes almost no room, so one that evaporates slowly can pile up past a layer. A metal complex's saddle is raised as its reactants are, and any other by the mean of its two sides. There are no hydrogen bonds between unlike species, so NH3 and H2O are hindered too much. In 5678 of our rev-vdW-DF2 calculations of a fragment or a saddle in a layer of another, made after this rule was chosen, the mean rise was 0.52 eV, and 0.80 eV by this rule, whose mean error was 0.50 eV (77% of the rises' mean size). 40% of those layers were of O, CO, Cl or F, and 75% on pure metals. A full layer can jam, since a step's products need their whole size in it, which can give a false lack of growth. Growth can be very sensitive to those sizes: making one residue 7% smaller cut one cycle's a hundredfold, and giving fragments that differ only in H their own sizes, in place of one, moved some onsets by over 200 K, in several functionals alike. The model also assumes that H crowds only H, that bare metal atoms crowd only each other, that a co-reactant's own O, N, halogen, Si, B, Al or Zn species crowd only each other (but for O beside a halide or oxide precursor), and that all the rest crowd each other. In DFT's layers those groups do crowd each other. The assumption stands in for a real layer's defects and for reactions on top of it, so the groups' amounts can add up to more than a real face holds. One further run has a single group. Where a layer was calculated in two cells, and its lone fragment binds more strongly in the wider one than in the narrower, that gain is left out, as is any smaller repulsion."}, "checks_against_measurements": ["This model missed our pass mark against published processes (70% of each outcome right, and temperatures within 50 K, better than guessing their median and 75% in order). So did an earlier version, whose cases guided its changes. It ran at its own doses, on flat faces, and is fitted to no case, but wasn't built blind to any. Growth counted, self-limited or not, at any temperature that the paper tried, unless one foreign solid stayed favoured. The figures are rev-vdW-DF2's. Its new cases are too few for a pass. Of 6 processes that grew the metal, it grew it in 3, but all of those are just old cases with one more dose. In 6 that grew an oxide or a nitride, it grew no metal, but nothing else either. For 7 precursors, its temperatures of decomposition were a mean 219 K from the published ones (42% of the absolute temperature; +162 K with its sign), or 120 K (23%; +40 K) if their carbon can become graphite, against 85 K for guessing their median. Many of the published ones are only upper bounds, and one is disputed. On the old cases, which are no test of the changes, it grew the metal in 19 of the 24 that did (RPBE in 4, and rev-vdW-DF2 in 2 if every adsorbate crowds every other), and wrongly in 3 of the 11 that didn't. It was off by 78 K (16%; +58 K) in 18 lowest reported temperatures of growth, against 47 K for guessing, and by 267 K (50%; +255 K) in 8 of decomposition, or 126 K (24%; +37 K) with graphite, against 86 K. Temperatures outside 50 to 650 °C count as those ends, and without graphite 9 of the 15 precursors didn't decompose below 650 °C. Most of the processes that grew the metal burn the ligands of Ru, Rh or Ir, and none confirms the model's growth from a chloride, or of a silicide or an aluminide.", "Against the tabulated enthalpies of 26 whole reactions of 12 precursors (halides, carbonyls and RuO₄), for each molecule of precursor, the mean absolute error was 1.57 eV (47% of the mean size) in rev-vdW-DF2, 1.59 (47%) in r²SCAN+rVV10, 1.94 (57%) in optB88-vdW and 1.76 (52%) in RPBE. Every one was too far uphill in every method, so the methods' spread doesn't show this error. VASP repeated three of them in all but RPBE, and was a further 0.05 to 0.36 eV uphill (2% to 13% of the error). In rev-vdW-DF2, 93 differences between them of over 0.3 eV (5.1 on average) were 15% off, and 95% had the right sign. So rev-vdW-DF2 missed our pass mark (0.5 eV and 15%). For 3 that burn two precursors' ligands, the mean absolute error was 5.53 eV (8.9% of the mean size) in rev-vdW-DF2, 4.46 (7.1%) in r²SCAN+rVV10, 5.67 (9.1%) in optB88-vdW and 4.88 (7.8%) in RPBE. So rev-vdW-DF2 missed our pass mark (the same).", "Against 15 barriers of small molecules on Ru, Rh, Ir and NiAl, derived from measurements (three are those of functionals that match molecular beams, one of them RPBE), the mean absolute error was 0.41 eV (46% of the mean size) in rev-vdW-DF2, 0.50 (55%) in r²SCAN+rVV10, 0.35 (39%) in optB88-vdW and 0.16 (18%) in RPBE. On average rev-vdW-DF2 put the 7 from the gas 0.56 eV (77%) too low, the 5 splittings on the surface 0.29 eV (31%) too low and the 3 recombinations 0.28 eV (22%) too high. In rev-vdW-DF2, 29 differences between them of over 0.2 eV (0.87 on average) were 58% off, and 86% had the right sign. So rev-vdW-DF2 missed our pass mark (0.2 eV and 25%, with differences under 50% off and 85% right in sign). RPBE met it. Trends between faces are barely tested. No measured case had a halogen, a precursor or a large ligand, or was on Mo or a silicide.", "Against 9 binding energies of H, O and small molecules on Ru, Rh and Ir, derived from measurements, the mean absolute error was 0.33 eV (29% of the mean size) in rev-vdW-DF2, 0.49 (43%) in r²SCAN+rVV10, 0.33 (29%) in optB88-vdW and 0.29 (25%) in RPBE. In rev-vdW-DF2, all of them were too strong. RPBE's error is mostly that of NH₃ and two alkanes, which it binds too weakly or not at all. In rev-vdW-DF2, 7 differences between them of over 0.2 eV (0.61 on average) were 25% off, and 100% had the right sign. So rev-vdW-DF2 missed our pass mark (0.2 eV and 25%, with differences under 50% off and 85% right in sign). Trends between faces are barely tested. No measured case had a halogen, a precursor or a large ligand, or was on Mo or a compound."], "this_network": {"fragments": 107, "steps": {"with a saddle": 154, "with no saddle on their lowest proposed path": 3, "with an estimated top": 5, "dropped, since a fragment of theirs falls apart by itself": 1, "left out for want of a value": 2}, "layers": 19, "left_out": ["Co(tmeda)Cl2* + H* → Co(tmeda)Cl* + HCl*", "SiI* + H* → HI* + Si*"]}, "how_steps_are_given": "Each functional's list is the reaction energy and the barrier (electronic, in eV), and log10 of the rate constant per second at 200, 300 and 400 °C. All are for the bare face, and count from reactants that lie apart, so crowding changes them. A rate is the constant times each reactant's coverage, and a landing's is for one site at its dose's pressure. The bonds and the prefactor are rev-vdW-DF2's, and the prefactor goes with the electronic barrier at 300 °C. The lists of fastest steps rank only scissions, chosen transfers and desorption, and not additions or most other reverse steps, which may be faster.", "cycle": {"simulation": "rev-vdW-DF2's at 400 °C", "outcome": "self-limited growth, off the film's composition", "its last cycle's balance for each Co atom, to two figures, without traces but with side reactions, which an endless supply of gas can make huge": "Co(tmeda)Cl2(g) + 0.49 SiH2I2(g) → 0.16 Co2Si(s) + 0.68 Co(s) + 0.89 tmeda(g) + 0.22 CH3NCH2(g) + 0.33 SiCl2(g) + 0.12 C2H2(g) + 0.4 I2(g) + 1.3 HCl(g) + 0.055 HI(g) + 0.13 I(g)", "route": "One closed route along that cycle's net flows, for one unit of Co. Others run beside it, so its net reaction needn't be the balance.", "net": {"reaction": "Co(tmeda)Cl2(g) + 1/2 SiH2I2(g) → Co(s) + tmeda(g) + 1/2 SiCl2(g) + 1/2 I2(g) + HCl(g)", "electronic energy, and free energy at 200, 300 and 400 °C with each gas at 1 bar, in eV": {"rev-vdW-DF2": [1.17, 0.06, -0.14, -0.34], "r²SCAN+rVV10": [2.27, 1.16, 0.96, 0.76], "optB88-vdW": [1.42, 0.31, 0.11, -0.09], "RPBE": [1.1, -0.01, -0.21, -0.41]}, "agreement": "The functionals disagree on the sign at 300 °C, where they differ by up to 1.17 eV, or 330% of its mean size.", "by_other_methods": {"about": "Enthalpy at 298 K, partly from measurement. The gases and the solid's free atoms are in each method, in Gaussians, with rev-vdW-DF2's vibrations. The atoms condense by their elements' measured enthalpies of sublimation (CRC Handbook, 2000), and a compound forms from its elements in rev-vdW-DF2. It has no spin–orbit coupling, whose lowering of a heavy atom would put deposition further downhill. No rate or simulation uses it. Against the tabulated enthalpies of 12 reductions of gaseous halides and oxides by H₂, the mean absolute error was 0.46 eV (20% of the mean size) in ωB97M-V, 0.55 (23%) in ωB97M(2) and 0.35 (15%) in CCSD(T). So ωB97M-V missed our pass mark (0.5 eV and 15%). On the 26 reactions by which the slabs' methods were checked, the mean absolute error was 0.72 eV (21% of the mean size) in ωB97M-V, 0.85 (25%) in ωB97M(2) and 0.32 (9.4%) in CCSD(T). On the 3 that burn ligands, the mean absolute error was 1.68 eV (2.7% of the mean size) in ωB97M-V, 1.68 (2.7%) in ωB97M(2) and 0.32 (2.1%) in CCSD(T) (on the 1 that gave a value). No scored case had Rh or Ir. The double hybrid ωB97M(2) can break down on Ni and Co complexes: it gives 4.0 eV for Ni(CO)4 → Ni + 4 CO, over twice CCSD(T)'s 1.9. No scored case had Co.", "enthalpy_at_25_°C_eV": {"ωB97M-V": 1.97, "ωB97M(2)": 2.28}}}, "doses": [{"dose": "Co(tmeda)Cl2", "sum": "1/2 Co2Si(s) + Co(tmeda)Cl2(g) → 2 Co(s) + tmeda(g) + 1/2 SiCl2(g) + Cl*", "steps": [{"step": "Co(tmeda)Cl2(g) → Co(tmeda)Cl2*", "rev-vdW-DF2": [-2.35, 0.0, 3.7, 3.7, 3.6], "r²SCAN+rVV10": [-2.3, 0.0, 3.7, 3.7, 3.6], "optB88-vdW": [-2.35, 0.0, 3.7, 3.7, 3.6], "RPBE": [-0.3, 0.0, -0.2, -0.5, -0.7]}, {"step": "Co(tmeda)Cl2* → Co(tmeda)Cl* + Cl*", "rev-vdW-DF2": [-0.58, 0.09, 11.7, 11.8, 12.0], "r²SCAN+rVV10": [-0.11, 0.07, 11.9, 12.0, 12.1], "optB88-vdW": [-0.38, 0.1, 11.6, 11.8, 11.9], "RPBE": [-0.42, 0.07, 11.9, 12.0, 12.1], "bonds_at_the_saddle": "Co–Cl 3.03 Å", "log10_prefactor": 12.6}, {"step": "Co(tmeda)Cl* → Co(tmeda)* + Cl*", "note": "Its lowest proposed path had no saddle. Any further barrier is the height of a pose on that path over the lowest one.", "rev-vdW-DF2": [-0.38, 0.1, 12.3, 12.6, 12.8], "r²SCAN+rVV10": [-0.41, 0.12, 12.1, 12.4, 12.7], "optB88-vdW": [-0.35, 0.13, 12.0, 12.3, 12.6], "RPBE": [-0.45, 0.16, 11.7, 12.1, 12.4], "log10_prefactor": 13.5}, {"step": "Co(tmeda)* → Co* + tmeda*", "rev-vdW-DF2": [0.13, 0.61, 6.6, 7.7, 8.5], "r²SCAN+rVV10": [-0.07, 0.47, 8.1, 9.0, 9.6], "optB88-vdW": [0.16, 0.6, 6.7, 7.8, 8.6], "RPBE": [0.24, 0.51, 7.7, 8.6, 9.3], "bonds_at_the_saddle": "Co–N 2.97 Å", "log10_prefactor": 13.1}, {"step": "tmeda* → tmeda(g)", "rev-vdW-DF2": [1.64, 1.64, 2.9, 5.7, 7.6], "r²SCAN+rVV10": [1.88, 1.88, 0.4, 3.6, 5.9], "optB88-vdW": [1.7, 1.7, 2.4, 5.2, 7.2], "RPBE": [-0.05, 0.0, 13.0, 13.1, 13.1], "log10_prefactor": 20.2}, {"step": "Co2Si(s) → 2 Co(s) + Si*", "times": "1/2", "reaction_energy_eV": {"rev-vdW-DF2": 1.27, "r²SCAN+rVV10": 0.93, "optB88-vdW": 1.23, "RPBE": 1.04}}, {"step": "Cl* + Si* → SiCl*", "times": "1/2", "rev-vdW-DF2": [-0.26, 0.39, 8.7, 9.4, 10.0], "r²SCAN+rVV10": [-0.38, 0.58, 6.6, 7.7, 8.5], "optB88-vdW": [-0.25, 0.28, 9.9, 10.4, 10.8], "RPBE": [-0.49, 0.44, 8.1, 9.0, 9.5], "bonds_at_the_saddle": "Si–Cl 3.12 Å", "log10_prefactor": 12.8}, {"step": "SiCl* + Cl* → SiCl2*", "times": "1/2", "rev-vdW-DF2": [-0.04, 0.68, 6.0, 7.2, 8.1], "r²SCAN+rVV10": [0.22, 1.02, 2.3, 4.2, 5.5], "optB88-vdW": [-0.2, 0.53, 7.6, 8.5, 9.2], "RPBE": [0.05, 0.82, 4.5, 6.0, 7.1], "bonds_at_the_saddle": "Si–Cl 2.74 Å", "log10_prefactor": 13.2}, {"step": "SiCl2* → SiCl2(g)", "times": "1/2", "rev-vdW-DF2": [2.25, 2.25, -6.1, -2.1, 0.6], "r²SCAN+rVV10": [2.75, 2.75, -11.4, -6.5, -3.1], "optB88-vdW": [2.19, 2.19, -5.4, -1.5, 1.1], "RPBE": [1.6, 1.6, 0.9, 3.6, 5.5], "log10_prefactor": 17.7}, {"step": "Co* → Co(s)", "reaction_energy_eV": {"rev-vdW-DF2": 0.24, "r²SCAN+rVV10": 0.29, "optB88-vdW": 0.21, "RPBE": 0.38}}]}, {"dose": "SiH2I2", "sum": "Co(s) + 1/2 SiH2I2(g) + Cl* → 1/2 Co2Si(s) + 1/2 I2(g) + HCl(g)", "steps": [{"step": "SiH2I2(g) → SiH2I2*", "times": "1/2", "rev-vdW-DF2": [-0.53, 0.0, 4.7, 4.6, 4.6], "r²SCAN+rVV10": [-0.53, 0.0, 4.7, 4.6, 4.6], "optB88-vdW": [-0.63, 0.0, 4.7, 4.6, 4.6], "RPBE": [0.24, 0.24, -2.3, -1.6, -1.1]}, {"step": "SiH2I2* → SiHI2* + H*", "times": "1/2", "rev-vdW-DF2": [-1.18, 0.33, 9.1, 9.6, 10.0], "r²SCAN+rVV10": [-1.42, 0.27, 9.7, 10.2, 10.5], "optB88-vdW": [-1.0, 0.37, 8.6, 9.3, 9.7], "RPBE": [-0.93, 0.25, 9.9, 10.3, 10.6], "bonds_at_the_saddle": "Si–H 1.52 Å", "log10_prefactor": 12.5}, {"step": "SiHI2* → SiHI* + I*", "times": "1/2", "rev-vdW-DF2": [-0.44, 0.01, 12.3, 12.3, 12.3], "r²SCAN+rVV10": [-0.64, 0.0, 13.0, 13.1, 13.1], "optB88-vdW": [-0.36, 0.06, 11.8, 11.9, 12.0], "RPBE": [-0.44, 0.05, 11.9, 12.0, 12.1], "bonds_at_the_saddle": "I–Si 2.77 Å", "log10_prefactor": 12.4}, {"step": "SiHI* → SiH* + I*", "times": "1/2", "rev-vdW-DF2": [-0.34, 0.36, 9.2, 9.8, 10.3], "r²SCAN+rVV10": [-0.6, 0.32, 9.6, 10.2, 10.6], "optB88-vdW": [-0.17, 0.42, 8.5, 9.3, 9.8], "RPBE": [-0.35, 0.55, 7.1, 8.1, 8.8], "bonds_at_the_saddle": "Si–I 3.41 Å", "log10_prefactor": 13.0}, {"step": "SiH* → Si* + H*", "times": "1/2", "rev-vdW-DF2": [0.07, 0.89, 4.4, 6.0, 7.1], "r²SCAN+rVV10": [0.19, 1.2, 1.2, 3.3, 4.8], "optB88-vdW": [0.07, 0.84, 5.0, 6.5, 7.5], "RPBE": [0.15, 0.96, 3.7, 5.4, 6.6], "bonds_at_the_saddle": "Si–H 1.60 Å", "log10_prefactor": 13.9}, {"step": "Cl* + H* → HCl*", "rev-vdW-DF2": [1.07, 1.29, 0.7, 3.0, 4.7], "r²SCAN+rVV10": [1.38, 1.6, -2.5, 0.3, 2.4], "optB88-vdW": [1.01, 1.28, 0.9, 3.1, 4.8], "RPBE": [0.81, 1.18, 1.9, 4.0, 5.5], "bonds_at_the_saddle": "Cl–H 1.49 Å", "log10_prefactor": 14.4}, {"step": "HCl* → HCl(g)", "rev-vdW-DF2": [0.22, 0.22, 12.0, 12.2, 12.4], "r²SCAN+rVV10": [0.22, 0.22, 12.0, 12.3, 12.4], "optB88-vdW": [0.25, 0.25, 11.6, 12.0, 12.2], "RPBE": [0.0, 0.0, 13.0, 13.1, 13.1], "log10_prefactor": 14.2}, {"step": "2 I* → I2*", "times": "1/2", "note": "Its top isn't a converged saddle, but is held where a learned potential's was.", "rev-vdW-DF2": [1.68, 1.69, -5.8, -2.6, -0.4], "r²SCAN+rVV10": [1.98, 1.99, -9.0, -5.3, -2.7], "optB88-vdW": [1.59, 1.6, -4.8, -1.8, 0.3], "RPBE": [1.39, 1.4, -2.7, -0.1, 1.8], "log10_prefactor": 12.3}, {"step": "I2* → I2(g)", "times": "1/2", "rev-vdW-DF2": [1.12, 1.12, 4.1, 6.1, 7.4], "r²SCAN+rVV10": [1.2, 1.2, 3.2, 5.3, 6.7], "optB88-vdW": [1.13, 1.13, 4.0, 6.0, 7.3], "RPBE": [0.55, 0.55, 10.2, 11.0, 11.6], "log10_prefactor": 15.9}, {"step": "2 Co(s) + Si* → Co2Si(s)", "times": "1/2", "reaction_energy_eV": {"rev-vdW-DF2": -1.27, "r²SCAN+rVV10": -0.93, "optB88-vdW": -1.23, "RPBE": -1.04}}]}]}, "competing_reactions": {"fastest_steps_of_each_reactant_and_ligand": {"Co(tmeda)Cl2*": [{"step": "Co(tmeda)Cl2* + Si* → Co(tmeda)Cl* + SiCl*", "rev-vdW-DF2": [-0.83, 0.0, 12.5, 12.2, 12.1], "r²SCAN+rVV10": [-0.49, 0.47, 5.9, 6.8, 7.4], "optB88-vdW": [-0.63, 0.0, 11.8, 11.7, 11.6], "RPBE": [-0.9, 0.09, 9.9, 10.1, 10.2], "bonds_at_the_saddle": "Co–Cl 2.36 Å, Cl–Si 2.70 Å", "log10_prefactor": 12.2}, {"step": "Co(tmeda)Cl2* → Co(tmeda)Cl* + Cl*", "values": "as above"}, {"step": "Co(tmeda)Cl2* + SiI3* → Co(tmeda)Cl* + SiClI3*", "note": "Its top isn't a converged saddle, but is held where a learned potential's was.", "rev-vdW-DF2": [0.44, 0.44, 7.5, 8.4, 9.0], "r²SCAN+rVV10": [1.14, 1.14, 0.0, 2.2, 3.8], "optB88-vdW": [0.43, 0.43, 7.5, 8.4, 9.1], "RPBE": [0.21, 0.51, 6.6, 7.5, 8.2], "log10_prefactor": 12.2}, {"step": "Co(tmeda)Cl2* → Co(tmeda)Cl2(g)", "rev-vdW-DF2": [2.35, 2.35, -5.0, -0.8, 2.1], "r²SCAN+rVV10": [2.3, 2.3, -4.4, -0.3, 2.5], "optB88-vdW": [2.35, 2.35, -5.0, -0.8, 2.1], "RPBE": [0.3, 0.3, 13.0, 13.1, 13.1], "log10_prefactor": 19.9}], "SiH2I2*": [{"step": "SiH2I2* → SiH2I2(g)", "rev-vdW-DF2": [0.53, 0.53, 11.8, 12.5, 13.1], "r²SCAN+rVV10": [0.53, 0.53, 11.7, 12.5, 13.1], "optB88-vdW": [0.63, 0.63, 10.7, 11.7, 12.3], "RPBE": [-0.24, 0.0, 13.0, 13.1, 13.1], "log10_prefactor": 17.2}, {"step": "SiH2I2* → SiH2I* + I*", "rev-vdW-DF2": [-1.33, 0.34, 9.0, 9.6, 10.1], "r²SCAN+rVV10": [-1.57, 0.24, 10.1, 10.5, 10.8], "optB88-vdW": [-1.15, 0.46, 7.8, 8.6, 9.2], "RPBE": [-1.03, 0.57, 6.6, 7.7, 8.4], "bonds_at_the_saddle": "Si–I 2.67 Å", "log10_prefactor": 12.7}, {"step": "SiH2I2* → SiHI2* + H*", "values": "as above"}], "tmeda*": [{"step": "tmeda* → tmeda(g)", "values": "as above"}, {"step": "tmeda* → CH3N(CH3)CH2CHN(CH3)CH3* + H*", "rev-vdW-DF2": [0.04, 1.13, 2.4, 4.3, 5.6], "r²SCAN+rVV10": [-0.22, 1.06, 3.3, 5.0, 6.2], "optB88-vdW": [0.16, 1.26, 1.0, 3.2, 4.6], "RPBE": [0.25, 1.21, 1.6, 3.6, 5.1], "bonds_at_the_saddle": "C–H 1.43 Å", "log10_prefactor": 14.3}, {"step": "tmeda* → CH3N(CH2)CH2CH2N(CH3)CH3* + H*", "rev-vdW-DF2": [0.26, 1.17, 1.5, 3.4, 4.7], "r²SCAN+rVV10": [0.09, 1.03, 2.9, 4.6, 5.7], "optB88-vdW": [0.38, 1.32, -0.1, 2.1, 3.6], "RPBE": [0.4, 1.37, -0.7, 1.6, 3.2], "bonds_at_the_saddle": "C–H 1.49 Å", "log10_prefactor": 13.6}]}, "the_precursor_alone": {"about": "One dose and purge of the precursor on the clean face at 400 °C, in rev-vdW-DF2's simulation.", "gases_given_off_less_taken_up_per_nm2": {"Co(tmeda)Cl2(g)": -10, "tmeda(g)": 9.0, "HCl(g)": 3.0, "SiCl2(g)": 3.0, "CH3NCH2(g)": 1.8, "C2H2(g)": 1.2, "HN(CH3)2(g)": 1.0}, "left_on_each_nm2": {"Cl*": 7.7, "Co*": 3.4, "SiCl3*": 0.87, "C2*": 0.19}, "one_of_its_routes": "Co(tmeda)Cl2(g) → Co* + tmeda(g) + 2 Cl*", "steps": [{"step": "Co(tmeda)Cl2(g) → Co(tmeda)Cl2*", "values": "as above"}, {"step": "Co(tmeda)Cl2* → Co(tmeda)Cl* + Cl*", "values": "as above"}, {"step": "Co(tmeda)Cl* → Co(tmeda)* + Cl*", "values": "as above"}, {"step": "Co(tmeda)* → Co* + tmeda*", "values": "as above"}, {"step": "tmeda* → tmeda(g)", "values": "as above"}]}, "by_thermodynamics": {"about": "Each reactant's most favourable overall reaction by itself or with the film, whatever its rate, among the calculated solids and this network's gases, by rev-vdW-DF2's free energy at 300 °C.", "Co(tmeda)Cl2": {"reaction": "9 CoSi2(s) + Co(tmeda)Cl2(g) → 1/2 Si3N4(s) + 10 CoSi(s) + 6 SiC(s) + 1/2 SiCl4(g) + 8 H2(g)", "electronic energy, and free energy at 200, 300 and 400 °C with each gas at 1 bar, in eV": {"rev-vdW-DF2": [-5.91, -11.36, -12.13, -12.9], "r²SCAN+rVV10": [-4.93, -10.39, -11.16, -11.93], "optB88-vdW": [-6.1, -11.55, -12.32, -13.1], "RPBE": [-3.7, -9.15, -9.92, -10.7]}, "agreement": "The functionals agree on the sign at 300 °C, where they differ by up to 2.40 eV, or 21% of its mean size."}, "SiH2I2": {"reaction": "SiH2I2(g) → 1/2 Si(s) + 1/2 SiI4(g) + H2(g)", "electronic energy, and free energy at 200, 300 and 400 °C with each gas at 1 bar, in eV": {"rev-vdW-DF2": [-0.11, -0.29, -0.32, -0.35], "r²SCAN+rVV10": [-0.06, -0.24, -0.27, -0.3], "optB88-vdW": [-0.1, -0.27, -0.3, -0.34], "RPBE": [0.06, -0.11, -0.14, -0.17]}, "agreement": "The functionals agree on the sign at 300 °C, where they differ by up to 0.18 eV, or 70% of its mean size."}}, "decomposition_in_the_gas": {"method": "Single points in Gaussian bases in our DFT code, on PBE0-D3(BJ) structures, for the single steps that a search with the learned potential OrbMol-v2 found likeliest. Saddles have transition-state theory's rates, and bonds that break without one a ceiling, from rejoining at every collision. The rates are for 10 Pa of the vapour in 100 Pa of N2, and are forward ones alone, so less is lost where the products rejoin. Surfaces, chains and routes of several steps aren't counted, and can be far faster. Against 5 measured rates of silanes' and aluminium alkyls' eliminations at high pressure, the rates were off by a mean factor of 18.1 in ωB97M-V, 19.8 in PBE0-D3(BJ) and 86.0 in r²SCAN-D4. As free-energy barriers, in ωB97M-V, 8 differences between them of over 0.2 eV (0.68 on average) were 29% off, and 100% had the right sign. So ωB97M-V missed our pass mark (tenfold, with differences under 50% off and 85% right in sign). No transition metal's rate was checked, nor the slowing at low pressure. These rates aren't in the simulation.", "Co(tmeda)Cl2": {"fastest_at_400_°C": "Co(tmeda)Cl2 → CoCl2 + tmeda", "doubts": ["Some of these results are doubtful; see the notes after them."], "log10 of a ceiling on the calculated channels' forward rate per second at 200, 300 and 400 °C": {"ωB97M-V": [-4.8, -0.8, 2.1], "PBE0-D3(BJ)": [-4.5, -0.5, 2.3], "r²SCAN-D4": [-4.4, -0.4, 2.4], "ωB97M(2)": [-6.2, -1.9, 1.1], "CCSD(T)": [-8.2, -3.5, -0.3]}, "notes_on_the_results": {"doubts": ["ωB97M-V's energy of Co(tmeda)Cl2 → CoCl2 + tmeda is 30 kJ/mol below CCSD(T)'s 259 (both electronic), so the main value is unsure."]}}, "SiH2I2": {"fastest_at_400_°C": "SiH2I2 → SiHI + HI", "log10 of the calculated channels' forward rate per second at 200, 300 and 400 °C": {"ωB97M-V": [-13.2, -8.7, -5.7], "PBE0-D3(BJ)": [-14.2, -9.5, -6.2], "r²SCAN-D4": [-14.1, -9.3, -6.1], "ωB97M(2)": [-13.8, -9.3, -6.1], "CCSD(T)": [-13.5, -9.0, -5.8]}}}}, "simulated_growth": {"about": "Simulated every 25 °C. Growth is the metal's atoms a nm² in the last cycle, and counts from 0.15. It's unlimited, as in chemical vapour deposition, if it's over 30 or if a dose of the precursor by itself still deposits over a quarter as much after 200 to 1,900 s of it, on the shared steps, which lack any traps or routes that this cycle's add. That deposit may then still be changing, by tenfold or more. What one reactant deposits otherwise is named at about that share, and etching is a net loss of the metal. Such rates assume an endless supply of gas. Self-limited growth needn't be saturated, since the cycle may clear the residues that stop a reactant by itself. A window is where growth is self-limited, the metal's share of the deposit is within 9 at.% of the film's, the precursor doesn't go on depositing with its residues, and no foreign solid is named. One is named only if it's favoured at the end of every dose (in unlimited growth, of the precursor's), among the elements and the incomplete set of compounds, nearly all binary, that were calculated. The face also has to hold over one atom a nm² of each of its foreign elements, even if only in whole ligands, so a solid may be favoured within a window too. Of several, the one that gains most for each of its atoms is named, though another may be more stable. Where the cycles swing, and no solid passes that test in all of them, one that passes it in over half of them is named. Wherever growth passed those tests as self-limited, up to five cycles were also run with the precursor's dose 100 times as long, and likewise with that of any co-reactant with Al or Zn. The precursor's part of a deposit is its metal, and that co-reactant's is all the rest. Unless that part was then under 4.5 atoms a nm², or under 7.5 times the usual growth, whole runs followed with the dose 10 and 100 times as long, and one that swings gives its mean. A rise from one length to the next is steep if each usual dose's length adds over 0.15 atoms a nm², and over a quarter of the usual growth. Growth doesn't count as self-limited where that part passes 45 atoms a nm² (80 for the precursor on a metal, with a co-reactant of Si or B, or with one of Al or Zn where the precursor alone deposits under 0.15) with or after a steep rise, even if it then levels off. Where the hundredfold dose gave under 45, but over 13.5 and over 22.5 times the usual growth, a dose 1,000 times as long was run too, which counts only if its own rise is steep. All those runs start from the clean face, which a longer dose can poison sooner, so a rise can be missed. The amounts are given up to 400 °C, and not for the further runs. All four functionals put every checked deposition from a halide, a carbonyl or RuO4 too far uphill, by about half of its enthalpy's mean size, so a lack of growth, or etching, may be false even where they agree.", "doubt": "Any metal from the precursor by itself grows at this compound face's rates, though it would soon cover the face, so such growth may be false. As the precursor lands, a ligand already lets go of much of its hold on the metal, so its binding includes that, and its first barriers aren't those of the whole molecule. Whether a search finds such a form is partly chance, and can make similar precursors' binding differ by over 2 eV. The precursor's carbon has no sink in the model's main runs, so any that stays shuts the face, and limits the growth by assumption. A lack of deposition by the precursor alone, or a window's upper end, is therefore no sign that it's stable. In the other limit, if its carbon can also become graphite with no barrier, which may be too easy, the precursor alone first goes on depositing at 450 °C in rev-vdW-DF2. Only bare C atoms and chains become graphite, so any other fragments can jam the face, and delay that by over 100 K. At 500 °C in optB88-vdW the cycles don't settle, but swing, and their mean is given. Such swings need the model's uniform layer, and may not be real. Near or below the simulated amounts of Cl*, DFT's layers rebuild the face or react, so their saturation is unsure, and a real face may go on reacting.", "rev-vdW-DF2": {"°C": [100, 150, 200, 250, 300, 350, 400], "Co in a cycle": [0, 0, -0.01, 0.016, 0.018, 0.13, 0.79], "Si in a cycle": [0, 0, 0.016, 0, 0.0078, 0.044, 0.13], "Co from the precursor alone, with no sink for its carbon": [0.0061, 0, 0, 0, 0, 0.0078, 0.011], "Co from the precursor alone, if its residues can form solids, and its carbon graphite, with no barrier": [0.0061, 0, 0, 0, 0, 0.018, 0.016], "still_changing_in_the_last_cycle": "225 and 275 °C", "earlier_cycles_that_did_grow_where_the_last_doesn't,_if_ten_or_more": {"300 °C": 19}, "C left in broken ligands by its first dose": [0.44, 0.33, 0, 0, 0.0089, 0.11], "at_350_°C_where_the_cycles_give_no_growth": {"left_on_each_nm2": {"Cl*": 7.5, "Co*": 3.5, "CoI*": 2.0, "CoI2*": 1.8}, "most_limiting_step": "Co(tmeda)* → Co(CH3N(CH3)CH2CHN(CH3)CH3)* + H*, in the dose and purge of Co(tmeda)Cl2. Its barrier on the bare face is 0.88 eV. Made ten times faster both ways, it raises the growth a few cycles later from 0.13 to 1.3, the most of 31 tried that pile up no residue. Over the last 20 of 200 more cycles the mean growth is 1.3 with that haste, and 0.13 without."}}, "r²SCAN+rVV10": {"outcomes": {"50 to 350 °C": "no growth of CoSi2", "375 to 500 °C": "self-limited growth, off the film's composition", "525 to 550 °C": "unlimited growth, off the film's composition", "575 °C": "unlimited growth; a dose converts or removes nearly all of the main solid within reach, so the amounts may depend on that assumed depth", "625 °C": "unlimited growth, off the film's composition"}, "°C": [100, 150, 200, 250, 300, 350, 400], "Co in a cycle": [0, 0, 0, 0, 0.02, 0.13, 0.52], "Si in a cycle": [0, 0, 0, 0, 0.02, 0.13, 0.53], "Co from the precursor alone, with no sink for its carbon": [0, 0, 0, 0, 0, -0.0074, 0.0074], "Co from the precursor alone, if its residues can form solids, and its carbon graphite, with no barrier": [0, 0, 0, 0, 0, -0.0074, 0.0083], "C left in broken ligands by its first dose": [0.013, 0.051, 0.26, 0.73, 0.083, 0, 0.011], "at_350_°C_where_the_cycles_give_no_growth": {"left_on_each_nm2": {"Cl*": 8.1, "I*": 4.7, "SiCl*": 0.91, "Co*": 0.61}}}, "optB88-vdW": {"°C": [100, 150, 200, 250, 300, 350, 400], "Co in a cycle": [0, 0, 0.005, 0, 0.045, 0.36, 1.5], "Si in a cycle": [0, 0, 0, 0, 0.012, 0.017, 0.08], "Co from the precursor alone, with no sink for its carbon": [0, 0, 0, 0, 0.019, 0.006, 0], "Co from the precursor alone, if its residues can form solids, and its carbon graphite, with no barrier": [0, 0, 0, 0, 0.019, 0, 0], "still_changing_in_the_last_cycle": "200 to 225 °C", "where_the_layer_swings_from_cycle_to_cycle_so_that_the_last_ones'_mean_is_given": "500 °C", "C left in broken ligands by its first dose": [0, 0, 0, 0, 0, 0.013, 0.062], "at_325_°C_where_the_cycles_give_no_growth": {"left_on_each_nm2": {"Cl*": 7.6, "Co*": 3.1, "CoI*": 2.4, "CoI2*": 1.4}, "most_limiting_step": "None was confirmed. Making SiCl2* → SiCl2(g) ten times faster both ways raises the growth a few cycles later from 0.14 to 0.34, the most of 24 tried that pile up no residue, but that gain fades. Over the last 20 of 200 more cycles the mean growth is 0.15 with that haste, and 0.13 without. No other step was followed so long."}}, "RPBE": {"outcomes": {"50 to 425 °C": "no growth of CoSi2", "450 to 475 °C": "no growth of CoSi2, with solid C favoured", "500 to 650 °C": "self-limited growth, off the film's composition"}, "°C": [100, 150, 200, 250, 300, 350, 400], "Co in a cycle": [0, 0, 0, 0, 0, 0.023, 0.022], "Si in a cycle": [0, 0, 0, 0, 0, -0.015, 0.01], "Co from the precursor alone, with no sink for its carbon": [0, 0, -0.0066, -0.014, 0, 0.017, -0.006], "Co from the precursor alone, if its residues can form solids, and its carbon graphite, with no barrier": [0, 0, -0.0066, -0.014, 0, 0.017, -0.0057], "still_changing_in_the_last_cycle": "375 to 400 and 475 °C", "C left in broken ligands by its first dose": [0, 0, 0, 0, 0, 0, 0], "at_400_°C_where_the_cycles_give_no_growth": {"left_on_each_nm2": {"Co*": 3.7, "CoCl*": 1.1, "CoI*": 0.79, "C2*": 0.16}, "most_limiting_step": "SiH2I2* → SiHI2* + H*, in the dose and purge of SiH2I2. Its barrier on the bare face is 0.25 eV. Made ten times faster both ways, it raises the growth a few cycles later from 0.023 to 0.14, the most of 19 tried that pile up no residue. Over the last 20 of 200 more cycles the mean growth is 0.14 with that haste, and 0.024 without."}}, "rev-vdW-DF2, if every adsorbate crowds every other": {"50 to 400 °C": "no growth of CoSi2", "425 °C": "no growth of CoSi2, with solid C favoured", "450 °C": "self-limited growth, off the film's composition, with solid C favoured", "475 to 550 °C": "unlimited growth, off the film's composition, with solid C favoured", "575 °C": "self-limited growth, off the film's composition, with solid C favoured", "600 to 625 °C": "self-limited growth, off the film's composition; a dose converts or removes nearly all of the main solid within reach, so the amounts may depend on that assumed depth"}}, "one_simulated_cycle": {"about": "Cycle 100 of rev-vdW-DF2's simulation at 400 °C, on each nm². Only the largest amounts are given.", "doses": [{"dose": "Co(tmeda)Cl2", "gases_given_off_less_taken_up": {"Co(tmeda)Cl2(g)": -0.8, "tmeda(g)": 0.7, "HCl(g)": 0.33, "SiCl2(g)": 0.26, "CH3NCH2(g)": 0.17, "C2H2(g)": 0.096, "I2(g)": 0.046}, "left_after_its_purge": {"Cl*": 7.7, "Co*": 3.6, "CoI*": 3.0, "CoI2*": 0.94, "I*": 0.24, "CoCl*": 0.13}, "change_in_solids": {"Co(s)": 2.2, "Co2Si(s)": -0.26}}, {"dose": "SiH2I2", "gases_given_off_less_taken_up": {"HCl(g)": 0.73, "SiH2I2(g)": -0.39, "I2(g)": 0.27, "I(g)": 0.083, "HI(g)": 0.036}, "left_after_its_purge": {"Cl*": 6.0, "Co*": 3.6, "CoI*": 2.7, "CoI2*": 1.1, "CoCl*": 1.1, "I*": 0.22}, "change_in_solids": {"Co(s)": -1.7, "Co2Si(s)": 0.38}}]}, "simulated_window_up_to_400_°C": {"rev-vdW-DF2": "none", "r²SCAN+rVV10": "none", "optB88-vdW": "none", "RPBE": "none", "agreement": "No functional has one.", "rev-vdW-DF2, if every adsorbate crowds every other": "none", "rev-vdW-DF2, if the steps whose tops weren't found have no barrier": "none", "rev-vdW-DF2, if a metal atom can join or leave the film with one halogen, as at a kink": "none", "self-limited growth, without the window's other conditions": {"rev-vdW-DF2": "375 to 400 °C", "r²SCAN+rVV10": "375 to 400 °C", "optB88-vdW": "350 to 400 °C", "RPBE": "none"}}}